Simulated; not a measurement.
{"material": "amorphous In₇₀Ge₂₄Zr₆ oxide", "family": "amorphous oxide semiconductors", "design": {"base": "In", "second": "Zr", "second_percent": 6, "third": "Ge", "third_percent": 24, "fourth": null, "fourth_percent": 0}, "nominal_atomic_percent": {"Ge": 9.06, "In": 26.42, "O": 62.26, "Zr": 2.26}, "method": "One cell of this glass, which learned potentials quenched from the melt and DFT then relaxed. One cell's values scatter about the glass's. Springs kept the hot anions from pairing. So fast a quench leaves more disorder than a real glass has, and the composition may really crystallise or unmix. VASP then calculated the cells in r²SCAN+rVV10 at one k-point, without spin. A cell counts as relaxed if no force is over 0.15 eV/Å. A learned potential proposes how the ions follow a strain or a field, and directions in which it slides are pinned. That can leave one cell's modulus a fifth too high. The moduli are Voigt's averages, an upper bound. Neighbours are counted within 1.32 times the cation's usual distance to its three nearest anions, and their means are over the cations. The mean bond length averages each kind of bond's median. The formation energy is from the elements' crystals and molecules, whose runs had their own cutoff and k-meshes, with no correction. The electrons' responses are plain r²SCAN's. The spectrum is of independent electrons on a finer mesh, with the empty bands raised by HSE06's shift. Tauc's line is fitted where α is 30,000 to 200,000 per cm, and no gap is given where it ends well below the cells' lowest transitions. The index is at 633 nm, from ε∞ in a finite field, with that spectrum's dispersion.", "check_against_measurements": {"summary": "Against measurements on dense films and bulk glasses of oxides and oxynitrides, this method's mean error, and its root-mean-square error in a change, were: density 1% low and 5% (45 cases); Young's modulus 18% low and 21% (29 cases); index 1% high and 3% (34 cases); dielectric constant κ 3% low and 37% (76 cases); Tauc gap 13% low and 23% (31 cases, and 1 with no value). Over amorphous materials of all sorts, they were 1% high and 2% for 50 bond lengths, and 1% high and 13% for 53 coordination numbers. No formation energy or thermal conductivity was compared.", "properties": {"density": {"bar": "met", "least_change_taken_as_resolved": "12%"}, "Young's modulus": {"bar": "missed, with an error in a change of 21% (23% among films), against a bar of 11% and 64% for predicting no change", "least_change_taken_as_resolved": "26%"}, "refractive index": {"bar": "missed, with an error in a change of 4.1% among films, against a bar of 3.5% and 19% for predicting no change", "least_change_taken_as_resolved": "7%"}, "dielectric constant κ": {"bar": "missed, with an error in a change of 37% (45% among films), against a bar of 15% and 90% for predicting no change", "least_change_taken_as_resolved": "57%"}, "mean bond length": {"bar": "missed, with an error in a change of 2.7% among films, against a bar of 2% and 22% for predicting no change", "least_change_taken_as_resolved": "4%"}, "mean coordination number": {"bar": "missed, with an error in a change of 13% (15% among films), against a bar of 10% and 69% for predicting no change", "least_change_taken_as_resolved": "17%"}}}, "atoms_in_the_cell": {"Ge": 9, "In": 26, "O": 61, "Zr": 2}, "density_g_per_cm3": 6.273, "youngs_modulus_gpa": 103.721, "mean_coordination": 5.486, "mean_bond_length_angstrom": 2.09, "formation_energy_ev_per_atom": -1.904, "bulk_modulus_gpa": 108.173, "shear_modulus_gpa": 38.696, "failures": [], "structure_from_the_learned_potential": {"cubic_cell_side_angstrom": 10.848, "positions_angstrom": {"Ge": [[7.92, 4.441, 10.846], [3.71, 8.882, 5.239], [5.05, 0.055, 8.361], [10.681, 1.286, 7.865], [5.723, 8.058, 1.618], [4.405, 5.772, 5.98], [9.062, 7.773, 4.534], [0.223, 6.002, 6.183], [0.077, 1.257, 2.275]], "In": [[2.353, 5.651, 8.524], [7.234, 2.326, 2.896], [9.808, 4.498, 3.184], [0.888, 3.13, 5.461], [7.824, 1.358, 9.936], [8.21, 9.587, 7.229], [0.92, 8.967, 7.601], [3.157, 6.557, 2.81], [7.511, 5.847, 6.919], [5.0, 7.87, 8.629], [10.84, 6.8, 0.303], [7.878, 7.773, 10.044], [0.829, 8.805, 3.232], [10.003, 0.17, 4.887], [4.617, 3.739, 0.93], [5.041, 3.282, 8.587], [2.235, 1.389, 9.971], [4.23, 3.118, 4.004], [6.01, 10.742, 4.811], [4.023, 0.112, 2.234], [10.229, 4.165, 8.559], [6.808, 5.461, 3.426], [2.793, 8.766, 10.777], [2.978, 0.785, 6.239], [7.668, 2.539, 6.077], [1.445, 4.033, 0.743]], "O": [[3.404, 6.998, 9.698], [9.673, 2.621, 6.965], [9.548, 5.621, 7.096], [5.936, 1.414, 9.158], [9.238, 0.496, 8.641], [6.197, 4.127, 10.434], [6.077, 5.588, 5.43], [3.054, 4.893, 1.67], [9.504, 8.318, 0.617], [2.702, 10.773, 0.545], [8.812, 3.25, 9.884], [5.401, 8.743, 4.851], [0.637, 2.451, 8.933], [9.505, 9.195, 3.553], [5.293, 6.573, 2.464], [9.294, 8.572, 8.715], [10.199, 9.751, 6.467], [0.327, 4.977, 4.736], [0.1, 5.269, 1.693], [6.001, 2.102, 4.746], [5.715, 3.868, 2.717], [2.891, 2.645, 5.423], [0.939, 2.069, 0.895], [6.85, 3.794, 7.496], [8.181, 3.692, 4.318], [10.742, 7.455, 5.019], [0.883, 8.438, 9.851], [3.836, 2.15, 2.168], [0.794, 5.212, 9.893], [4.067, 4.852, 7.482], [0.231, 2.71, 3.384], [0.856, 0.056, 3.427], [9.156, 1.017, 3.152], [6.737, 6.834, 8.461], [7.954, 0.368, 5.759], [3.688, 10.639, 4.321], [2.581, 9.592, 6.446], [8.64, 6.368, 3.587], [3.985, 9.668, 9.107], [1.057, 4.54, 7.129], [10.265, 10.846, 1.099], [1.26, 6.994, 7.239], [7.984, 7.879, 5.885], [7.719, 1.491, 1.093], [8.027, 10.135, 10.636], [0.742, 1.144, 6.261], [4.169, 8.88, 1.705], [5.025, 0.31, 6.616], [3.57, 5.217, 4.542], [6.3, 0.23, 2.751], [0.827, 10.782, 8.774], [8.089, 4.336, 1.741], [3.559, 1.377, 8.295], [7.194, 8.62, 2.292], [4.034, 7.377, 6.589], [5.959, 7.784, 10.767], [1.6, 7.713, 1.633], [3.334, 3.375, 10.131], [8.791, 5.856, 10.265], [6.402, 9.635, 8.273], [2.571, 7.999, 4.182]], "Zr": [[10.141, 9.845, 10.12], [8.198, 10.336, 1.815]]}}, "structure_relaxed_by_dft": {"cubic_cell_side_angstrom": 10.829, "positions_angstrom": {"Ge": [[7.904, 4.435, 10.818], [3.706, 8.857, 5.241], [5.036, 0.047, 8.356], [10.66, 1.283, 7.842], [5.707, 8.048, 1.631], [4.394, 5.761, 5.969], [9.034, 7.773, 4.529], [0.241, 5.998, 6.163], [0.082, 1.252, 2.266]], "In": [[2.355, 5.618, 8.521], [7.225, 2.326, 2.884], [9.793, 4.496, 3.183], [0.92, 3.139, 5.43], [7.808, 1.351, 9.919], [8.2, 9.577, 7.225], [0.921, 8.943, 7.598], [3.134, 6.54, 2.803], [7.497, 5.828, 6.91], [4.99, 7.851, 8.627], [10.815, 6.787, 0.298], [7.859, 7.766, 10.026], [0.83, 8.786, 3.239], [9.995, 0.192, 4.889], [4.603, 3.737, 0.925], [5.029, 3.268, 8.572], [2.222, 1.388, 9.944], [4.23, 3.123, 3.989], [6.0, 10.719, 4.791], [3.987, 0.113, 2.232], [10.206, 4.163, 8.538], [6.795, 5.463, 3.412], [2.78, 8.748, 10.763], [2.977, 0.783, 6.231], [7.652, 2.529, 6.06], [1.434, 4.023, 0.74]], "O": [[3.395, 6.975, 9.69], [9.64, 2.608, 6.952], [9.535, 5.614, 7.064], [5.906, 1.405, 9.179], [9.216, 0.486, 8.626], [6.18, 4.118, 10.411], [6.068, 5.574, 5.415], [3.038, 4.867, 1.684], [9.479, 8.304, 0.63], [2.687, 10.761, 0.54], [8.798, 3.24, 9.859], [5.4, 8.714, 4.826], [0.635, 2.458, 8.906], [9.478, 9.201, 3.548], [5.266, 6.55, 2.451], [9.287, 8.543, 8.697], [10.192, 9.747, 6.461], [0.361, 4.99, 4.7], [0.093, 5.26, 1.686], [5.99, 2.092, 4.73], [5.712, 3.863, 2.702], [2.911, 2.646, 5.419], [0.912, 2.063, 0.867], [6.825, 3.773, 7.48], [8.17, 3.693, 4.317], [10.723, 7.461, 5.01], [0.878, 8.421, 9.837], [3.823, 2.15, 2.156], [0.785, 5.202, 9.873], [4.065, 4.837, 7.471], [0.252, 2.712, 3.371], [0.873, 0.054, 3.417], [9.148, 1.024, 3.151], [6.72, 6.803, 8.456], [7.94, 0.362, 5.748], [3.683, 10.619, 4.316], [2.576, 9.576, 6.448], [8.63, 6.362, 3.584], [3.961, 9.647, 9.096], [1.06, 4.525, 7.107], [10.248, 10.814, 1.101], [1.277, 6.98, 7.229], [7.962, 7.871, 5.89], [7.735, 1.493, 1.093], [8.006, 10.114, 10.628], [0.751, 1.155, 6.237], [4.153, 8.872, 1.708], [5.029, 0.302, 6.608], [3.553, 5.209, 4.532], [6.293, 0.212, 2.722], [0.824, 10.764, 8.762], [8.079, 4.346, 1.736], [3.548, 1.38, 8.277], [7.192, 8.575, 2.311], [4.035, 7.372, 6.582], [5.941, 7.785, 10.756], [1.595, 7.701, 1.629], [3.325, 3.39, 10.096], [8.78, 5.847, 10.226], [6.396, 9.612, 8.277], [2.562, 7.979, 4.182]], "Zr": [[10.126, 9.832, 10.106], [8.189, 10.305, 1.828]]}}, "run_times": ["melt and quench on the learned potential PET-MAD-S 1.6 (with VASP's single points, to correct its pressure), 6 runs (98 to 101 atoms): 2,573 to 5,085 s each on 16 vCPUs (AMD EPYC, Intel Xeon).", "r²SCAN+rVV10 relaxation in VASP, 6 runs (98 to 101 atoms): 865 to 4,710 s each on 16 vCPUs (AMD EPYC, Intel Xeon).", "r²SCAN response to a field in VASP, 4 runs (98 to 101 atoms): 1,329 to 2,386 s each on 16 vCPUs (AMD EPYC, Intel Xeon).", "r²SCAN+rVV10 force constants in VASP, 4 runs (98 to 101 atoms): 1,184 to 2,082 s each on 16 vCPUs (AMD EPYC, Intel Xeon).", "r²SCAN+rVV10 elastic constants in VASP, 6 runs (98 to 101 atoms): 2,171 to 3,164 s each on 16 vCPUs (AMD EPYC, Intel Xeon).", "HSE06 levels in VASP, 4 runs (98 to 101 atoms): 228 to 438 s each on 16 vCPUs (AMD EPYC, Intel Xeon).", "r²SCAN optical spectrum in VASP, 4 runs (98 to 101 atoms): 1,092 to 2,012 s each on 16 vCPUs (AMD EPYC, Intel Xeon)."]}